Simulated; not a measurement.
{"formula": "ZrGeO4", "space_group": "I4_1/a", "property": "shifts of the vibrations at Γ with pressure", "method": {"name": "harmonic modes at Γ, from force constants by perturbation theory in r²SCAN, in cells with 2% less and more volume, with the shape and atoms relaxed", "program": "The DFT code, with our own scripts for the modes and their slopes", "known_error": "In our tests on 14 insulators without moments, half of 62 measured slopes, all under 10 cm⁻¹ per GPa, were met within 0.4, and nine in ten within 1.1."}, "notes": ["A Grüneisen parameter is −d ln ν/d ln V, and a slope is that times the frequency over the bulk modulus, both at zero pressure and 0 K.", "In our tests, two codes' Grüneisen parameters differed by up to 0.15 for lines above 170 cm⁻¹, and mostly by up to 0.4 for those from 90 to 150, and none under 90 was compared. For a line near 90 cm⁻¹ that pressure softens fast, they were −5.9 and −4.4.", "Polar modes are taken at their transverse frequencies.", "The remaining notes are on the crystal's structure and ground state.", "The gap in r²SCAN is typically 20 to 30% too narrow, by our tests."], "structure": {"origin_choice": 2, "cell": {"a": 4.872, "c": 10.595}, "sites": [["Zr", "4a", 0, 0.25, 0.125], ["Ge", "4b", 0, 0.25, 0.625], ["O", "16f", 0.172, 0.0166, 0.2935]], "relaxed_in": "r²SCAN", "starting_structure": "a measured one from the Crystallography Open Database"}, "values": {"highest_mode_slope_cm-1_per_GPa": 4.0, "highest_mode_gruneisen_parameter": 1.13, "least_gruneisen_parameter_of_modes_from_50_cm-1": -0.92, "modes": [{"frequency_cm-1": 169, "symmetry": "Bg", "allowed_in": "Raman", "gruneisen_parameter": 0.5, "slope_cm-1_per_GPa": 0.3, "kinetic_energy_and_motion": "Ge 61%, Zr 29%"}, {"frequency_cm-1": 177, "symmetry": "Eg", "allowed_in": "Raman", "gruneisen_parameter": 1.73, "slope_cm-1_per_GPa": 1.4, "kinetic_energy_and_motion": "Zr 55%, Ge 37%"}, {"frequency_cm-1": 190, "symmetry": "Au", "allowed_in": "infrared", "gruneisen_parameter": 0.8, "slope_cm-1_per_GPa": 0.7, "kinetic_energy_and_motion": "Ge 53%, Zr 31%, O 16%"}, {"frequency_cm-1": 207, "symmetry": "Eu", "allowed_in": "infrared", "gruneisen_parameter": -0.92, "slope_cm-1_per_GPa": -0.8, "kinetic_energy_and_motion": "O 87%"}, {"frequency_cm-1": 251, "symmetry": "Eg", "allowed_in": "Raman", "gruneisen_parameter": 1.12, "slope_cm-1_per_GPa": 1.2, "kinetic_energy_and_motion": "O 39%, Zr 35%, Ge 25%"}, {"frequency_cm-1": 287, "symmetry": "Au", "allowed_in": "infrared", "gruneisen_parameter": 0.77, "slope_cm-1_per_GPa": 1.0, "kinetic_energy_and_motion": "O 72%, Zr 28%"}, {"frequency_cm-1": 291, "symmetry": "Eu", "allowed_in": "infrared", "gruneisen_parameter": 1.52, "slope_cm-1_per_GPa": 2.0, "kinetic_energy_and_motion": "Zr 45%, Ge 39%, O 16%"}, {"frequency_cm-1": 291, "symmetry": "Ag", "allowed_in": "Raman", "gruneisen_parameter": 0.5, "slope_cm-1_per_GPa": 0.7, "kinetic_energy_and_motion": "O 100%; turns GeO₄ groups"}, {"frequency_cm-1": 298, "symmetry": "Bg", "allowed_in": "Raman", "gruneisen_parameter": 2.74, "slope_cm-1_per_GPa": 3.6, "kinetic_energy_and_motion": "Zr 66%, Ge 21%"}, {"frequency_cm-1": 345, "symmetry": "Bu", "allowed_in": "neither Raman nor infrared", "gruneisen_parameter": 0.72, "slope_cm-1_per_GPa": 1.1, "kinetic_energy_and_motion": "O 100%; turns GeO₄ groups"}, {"frequency_cm-1": 374, "symmetry": "Ag", "allowed_in": "Raman", "gruneisen_parameter": 1.22, "slope_cm-1_per_GPa": 2.0, "kinetic_energy_and_motion": "O 100%; bends GeO₄ groups"}, {"frequency_cm-1": 378, "symmetry": "Eg", "allowed_in": "Raman", "gruneisen_parameter": 0.79, "slope_cm-1_per_GPa": 1.3, "kinetic_energy_and_motion": "O 64%, Ge 27%"}, {"frequency_cm-1": 401, "symmetry": "Bg", "allowed_in": "Raman", "gruneisen_parameter": 0.66, "slope_cm-1_per_GPa": 1.2, "kinetic_energy_and_motion": "O 96%; bends GeO₄ groups"}, {"frequency_cm-1": 428, "symmetry": "Eu", "allowed_in": "infrared", "gruneisen_parameter": 1.51, "slope_cm-1_per_GPa": 2.9, "kinetic_energy_and_motion": "O 85%; turns GeO₄ groups"}, {"frequency_cm-1": 484, "symmetry": "Eg", "allowed_in": "Raman", "gruneisen_parameter": 1.84, "slope_cm-1_per_GPa": 4.0, "kinetic_energy_and_motion": "O 98%; stretches Zr–O"}, {"frequency_cm-1": 514, "symmetry": "Au", "allowed_in": "infrared", "gruneisen_parameter": 1.33, "slope_cm-1_per_GPa": 3.0, "kinetic_energy_and_motion": "O 89%; bends GeO₄ groups"}, {"frequency_cm-1": 557, "symmetry": "Bg", "allowed_in": "Raman", "gruneisen_parameter": 1.02, "slope_cm-1_per_GPa": 2.5, "kinetic_energy_and_motion": "O 92%; bends GeO₄ groups"}, {"frequency_cm-1": 621, "symmetry": "Bu", "allowed_in": "neither Raman nor infrared", "gruneisen_parameter": 1.45, "slope_cm-1_per_GPa": 4.0, "kinetic_energy_and_motion": "O 100%; bends GeO₄ groups"}, {"frequency_cm-1": 687, "symmetry": "Eu", "allowed_in": "infrared", "gruneisen_parameter": 1.39, "slope_cm-1_per_GPa": 4.2, "kinetic_energy_and_motion": "O 84%, Ge 16%; stretches Ge–O antisymmetrically"}, {"frequency_cm-1": 689, "symmetry": "Au", "allowed_in": "infrared", "gruneisen_parameter": 1.48, "slope_cm-1_per_GPa": 4.5, "kinetic_energy_and_motion": "O 94%; stretches Ge–O antisymmetrically"}, {"frequency_cm-1": 716, "symmetry": "Bg", "allowed_in": "Raman", "gruneisen_parameter": 1.37, "slope_cm-1_per_GPa": 4.4, "kinetic_energy_and_motion": "O 89%; stretches Ge–O antisymmetrically"}, {"frequency_cm-1": 763, "symmetry": "Bu", "allowed_in": "neither Raman nor infrared", "gruneisen_parameter": 1.11, "slope_cm-1_per_GPa": 3.8, "kinetic_energy_and_motion": "O 100%; stretches Ge–O symmetrically"}, {"frequency_cm-1": 772, "symmetry": "Eg", "allowed_in": "Raman", "gruneisen_parameter": 1.3, "slope_cm-1_per_GPa": 4.5, "kinetic_energy_and_motion": "O 90%; stretches Ge–O antisymmetrically"}, {"frequency_cm-1": 794, "symmetry": "Ag", "allowed_in": "Raman", "gruneisen_parameter": 1.13, "slope_cm-1_per_GPa": 4.0, "kinetic_energy_and_motion": "O 100%; stretches Ge–O symmetrically"}], "bulk_modulus_GPa": 225, "percent_change_of_axes_for_1_percent_of_volume": {"a": 0.26, "c": 0.48}}, "measured": ["The measured highest Raman-active phonon that isn't an LO mode is 802 cm⁻¹, by Raman spectroscopy (quoted by Shwetha et al., The Journal of Physical Chemistry C, 2014).", "A measured frequency includes anharmonicity, which a harmonic one leaves out, and a mode that the measurement doesn't see can lie higher.", "Measured: bulk modulus 238 GPa (high-pressure angle-dispersive powder X-ray diffraction).", "Measured: bulk modulus 238 GPa."], "ground_state": {"method": "r²SCAN", "program": "dft", "energy_above_hull_meV_per_atom": 0, "magnetic_order": "none"}, "notes_on_the_results": {"notes": ["A separate calculation of its harmonic spectrum, by frozen waves, found no imaginary mode at its own wavevectors."]}, "run_times": {"this_property": ["r²SCAN relaxation in a fixed cell, 3 runs (12 atoms, 288 k-points): from 9 s (3 steps) to 33 s (4 steps) on 4 vCPUs, summing to 61 s.", "r²SCAN relaxation in a fixed cell, 2 runs (12 atoms, 288 k-points): 8 s (3 steps) and 8 s (1 step) on 16 vCPUs (AMD EPYC).", "r²SCAN DFPT Γ-point phonons with their ground state, 3 runs (12 atoms, 75 k-points): 13 to 15 s each on 16 vCPUs (AMD EPYC), summing to 42 s.", "Together these used 20 vCPU-minutes."]}}